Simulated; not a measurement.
{"formula": "LaCrSe3", "space_group": "Pnma", "property": "vacancy", "of": {"defect": "La vacancy", "charge": 0}, "method": {"name": "r²SCAN supercell, relaxed in a fixed cell", "program": "dft", "known_error": "In 25 pure metals the vacancy's energy was 0.3 eV from the measured one on average and up to 1.1 eV off, and five vacancies other than O's in compounds with a gap were 0.2 to 1.1 eV too low; no alloy or metallic compound was checked, and of magnetic compounds only two oxides, whose O vacancies were 0.3 and 0.9 eV too high."}, "notes": ["It is in an antiferromagnetic supercell of 120 atoms that repeats every 12.0 Å.", "In the compound the chemical potential of La is at most its element's, and wherever it is lower, the vacancy costs less by as much.", "This functional tends to spread holes that may really be localised, with a distortion and a deep level, and no starting structure was made to localise a single one.", "Only the neutral defect was calculated, though in a crystal with a gap a charged one may cost less.", "The remaining notes are on the crystal's structure and ground state.", "r²SCAN can choose the wrong magnetic order, or give one to a crystal that really has none."], "caution": "The crystal's structure or ground state is in some doubt; see the notes after the results.", "values": {"formation_energy_with_its_atom_put_in_its_element_eV": 5.91, "the_same_with_no_atom_moved_eV": 6.4, "element_as": "double hcp La (space group P6_3/mmc)", "change_of_net_moment_muB": null}, "structure": {"cell": {"a": 8.256, "b": 3.997, "c": 13.824}, "sites": [["La", "4c", 0.091, 0.25, 0.1717], ["Cr", "4c", 0.3394, 0.25, 0.9482], ["Se", "4c", 0.1931, 0.25, 0.788], ["Se", "4c", 0.3396, 0.25, 0.5054], ["Se", "4c", 0.487, 0.25, 0.1066]], "relaxed_in": "r²SCAN", "starting_structure": "a calculated one from the Materials Project"}, "ground_state": {"method": "r²SCAN", "program": "dft", "energy_above_hull_meV_per_atom": 0, "magnetic_order": "antiferromagnetic"}, "notes_on_the_results": {"notes": ["A magnetic order or a slight distortion makes its La atoms unlike, and this is the cheapest that was calculated.", "Relaxing moves the nearest atoms: 9 Se by 0.05 Å outwards on average; 1 Cr by 0.05 Å inwards.", "It has no net moment in this cell, where both spins share an odd number of electrons equally, though a lone vacancy would have at least one unpaired. The crystal's gap in r²SCAN is 0.34 eV, and the vacancy leaves 3.0 holes in the valence band or near it. Electrons or holes crowd the band of so small a cell, and an estimate of that, 0.68 eV, has been taken off the energy. Even so, the vacancy's energy can lie 0.5 eV from a lone one's.", "A learned potential (PET-OMat) gave DFT its first guesses, and found no other low minimum by pushing the atoms around this vacancy. 16 further starting structures for DFT had a new bond between two of the vacancy's anions, or one anion moved into the empty site. Those gave no clearly lower form. Also relaxed: another La from its first guess, 0.03 eV higher (its largest move is La's 0.17 Å); another La from a starting structure with an anion in the empty site, 0.67 eV higher (its largest move is Se's 0.59 Å and its shortest new contact is Se–Se at 2.49 Å).", "The remaining notes are on the crystal's structure and ground state.", "Without a U, the gap in r²SCAN of a compound with moments on an open d shell can be several times too narrow."]}, "run_times": {"this_property": ["The learned potential PET-OMat, relaxations of a supercell with a vacancy (119 atoms, 2 defect positions): 49 s on 16 vCPUs (Intel Xeon).", "r²SCAN relaxation in a fixed cell, 19 runs (6 k-points, spin-polarised): from 2.6 min (120 atoms, 4 steps) to 30 min (119 atoms, 24 steps) on 16 vCPUs (AMD EPYC), summing to 4.7 h.", "r²SCAN single point, 24 runs (spin-polarised): from 26 s (40 atoms, 18 k-points) to 6.0 min (119 atoms, 16 k-points) on 16 vCPUs (AMD EPYC), summing to 86 min.", "Together these used 99 vCPU-hours.", "Its runs, timed or not, include those on the perfect crystal, but not any shared ones behind its element's energy."]}}